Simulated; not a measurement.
{"formula": "BiTaO4", "space_group": "Pnna", "property": "point defect", "of": {"defect": "Cl on O's site", "site": ["O", "8e", 0.1435, 0.6959, 0.0058]}, "method": {"name": "r²SCAN supercell at one k-point, searched from several starting structures in PBEsol, relaxed in VASP, given its energies by single points in our DFT code, corrected for its size, and set against HSE06's band edges", "program": "VASP 6.6.1 for the supercells' structures, with our DFT code for their energies, our DFT code for the band edges and the permittivity, and pydefect 0.10.1 for the correction", "known_error": "Twenty donors' levels were 0.15 eV from measured ones on average, but the seven deeper than 0.1 eV were 0.4 off and the worst 1.4; formation energies were 0.5 eV off for Schottky and Frenkel pairs, nearly all in halides, and a like calculation of neutral oxygen vacancies was 0.8 eV off. All those tests but the oxygen vacancies' had VASP's energies for the supercells, and not our DFT code's. The cells weren't relaxed again in our DFT code, which would usually change the energies only slightly."}, "notes": ["Charges from +1 to −1 were calculated, in a supercell of 96 atoms whose images lie 11.3 Å apart. There, at one mean-value k-point, away from Γ, VASP relaxed twelve defect structures with PBEsol, and then, with r²SCAN, the best at each charge that the defect held. A relaxation stops, often at its first step in the second functional, once it is predicted to gain under 4 meV more in the first or 8 meV in the second, and that gain is counted. One that runs out of steps may have up to 50 meV left. The size correction (after Kumagai and Oba) uses a static permittivity of 30 to 112 by axis. Of two sites it is on the one that is lowest at a charge of +1, by 0.62 eV in PBEsol. Its other charges were started only there, and on another site its levels may differ.", "Only the nearest neighbours are listed, so longer bonds may be left out. In such a compound of Bi and Ta, HSE06's gap may be too wide as well as too narrow, and the levels' depths err with it. The edges' error also passes into the formation energies of charged states, and of those with a shallow or localised carrier.", "The remaining notes are on the crystal's structure and ground state.", "With spin–orbit coupling a gap in r²SCAN is usually too narrow, so it needn't be nearer the real one than the gap without."], "caution": "Some of these results are doubtful; see the notes after them.", "values": {"host_band_gap_eV": 4.45, "stable_charges": [1], "further_charges_may_be_stable": true, "transition_levels": [], "formation_energy_with_fermi_level_at_valence_band_top_eV": {"+1": -1.27}, "formation_energy_with_fermi_level_in_mid_gap_eV": 0.95, "growth_for_these_energies": {"favours_the_defect": "most", "chemical_potentials_from_elements_at_0_K_eV": {"Cl": -1.78, "O": -2.47}, "in_equilibrium_with": ["elemental Bi", "solid BiTa₇O₁₉ from the Materials Project", "solid BiOCl from the Materials Project"]}}, "structure": {"cell": {"a": 5.66, "b": 11.801, "c": 4.985}, "sites": [["Bi", "4c", 0.25, 0, 0.2209], ["Ta", "4d", 0.6361, 0.25, 0.25], ["O", "8e", 0.0849, 0.0977, 0.9123], ["O", "8e", 0.1435, 0.6959, 0.0058]], "relaxed_in": "r²SCAN", "starting_structure": "a measured one from the Crystallography Open Database"}, "ground_state": {"method": "r²SCAN", "program": "our DFT code", "energy_above_hull_meV_per_atom": 0, "magnetic_order": "none"}, "notes_on_the_results": {"notes": ["Aligned by the mean electrostatic potential, HSE06's valence-band top lies 0.67 eV below r²SCAN's, and its conduction-band bottom 0.28 eV above r²SCAN's, whose gap is 3.50 eV with the supercell's settings. These values leave out spin–orbit coupling, which narrows the ground state's gap by 0.27 eV. Unless it is said below, a deep level stays put while those edges move, so its depth changes by that edge's shift.", "The formation energies and levels are from single points in our DFT code with r²SCAN, at the same k-point, on the structures that VASP relaxed: the perfect cell's and the defect's at charges of +1, 0 and −1, and also as the trapped electron distorts it. The elements' energies are our DFT code's too, as the chemical potentials are. The structures, the spins, the orbitals that decide which states count and the relaxation that follows a capture are VASP's. So are r²SCAN's own gap and band edges above.", "At a charge of +1, it has 2 Ta at 2.49 to 2.55 Å, 5 O at 2.81 to 3.01 Å and 1 Bi at 2.86 Å, where O had 2 Ta at 1.89 to 2.10 Å, 5 O at 2.67 to 2.85 Å and 1 Bi at 2.75 Å, and lies 0.5 Å off the site. At a charge of −1, it has 2 Ta at 2.51 to 2.55 Å, 4 O at 2.81 to 2.99 Å and 2 Bi at 2.90 to 3.04 Å, where O had 2 Ta at 1.89 to 2.10 Å, 4 O at 2.67 to 2.85 Å and 1 Bi at 2.75 Å, and lies 0.5 Å off the site.", "The following capture's numbers are only for information, and aren't settled, since the energy of one of its two charges isn't. At a charge of −1 the defect can capture a hole from the valence-band top, which frees 3.37 eV. The atoms then move, by 5.3 amu^½ Å in mass-weighted distance, and give 0.90 eV to phonons, so the emission peaks at 2.47 eV. Of that relaxation, 0.16 eV is the correction for the cell's size, mostly for the ions' polarisation beyond it. The motion and its forces are only those within the cell. By the forces that set off that motion, the phonons' mean energy is 43 meV, and so the Huang–Rhys factor is 21. That makes the band 0.46 eV wide at half its height in the cold, and 0.56 eV at 300 K. The two states' parabolas cross 1.7 eV up, which is the classical barrier to capture without light. Any error in HSE06's gap passes into these energies. This capture is at the level (0/−1), 3.37 eV above the valence-band top and 1.08 eV below the conduction-band bottom. That isn't among the levels above, since the state at a charge of 0 misses being stable by 0.31 eV where it comes nearest. In that state, with one unpaired electron and 64% of the atoms' spin on two Bi, it has 2 Ta at 2.50 to 2.55 Å, 5 O at 2.81 to 3.03 Å and 1 Bi at 2.89 Å, where O had 2 Ta at 1.89 to 2.10 Å, 5 O at 2.67 to 2.85 Å and 1 Bi at 2.75 Å, and lies 0.5 Å off the site.", "At a charge of −1, but for the move of the conduction-band bottom to HSE06's, electrons are bound hardly more deeply than in the perfect crystal, if at all, and may lie on the host. So that charge isn't counted. Whether a charge more negative than +1 is stable isn't known, since that turns on an energy that this method can't give.", "These numbers aren't settled, and are only for information. With the Fermi level at the valence-band top, the formation energy came out at 2.72 eV at a charge of 0 and 6.09 eV at −1. Counted from the valence-band top, the runs put the level (+1/−1) at 3.68 eV.", "Cl₂ and O₂ are taken as no richer than at 1000 K and 1 bar, and all else is at 0 K. With the Fermi level less than 1.27 eV above the valence-band top its energy is below zero, so it would form until it had pushed the Fermi level back. The supercell's shape and volume were held, and the strain around this Cl reaches its images, so the formation energies may be too high or too low.", "The remaining notes are on the crystal's structure and ground state.", "Without spin–orbit coupling, a wide gap in r²SCAN of an oxide of Bi is typically within about 10% of the measured edge of absorption."]}, "run_times": {"this_property": ["Our DFT code, r²SCAN single point, 6 runs: from 12 s (24 atoms, 24 k-points) to 4.2 min (96 atoms, 1 k-point, spin-polarised) on 4 vCPUs, summing to 12 min.", "Our DFT code, HSE06 single point with band energies (24 atoms, 18 k-points, bands at 3 k-points): 68 s on 16 vCPUs (AMD EPYC).", "Our DFT code, r²SCAN single point with band energies, 2 runs (24 atoms, 64 k-points): 22 s (bands at 4 k-points) and 28 s (bands at 14 k-points) on 4 vCPUs.", "Our DFT code, r²SCAN DFPT Γ-point phonons, permittivity and Born charges with their ground state (24 atoms, 24 k-points, further k-points of its own for the field's response): 68 s on 16 vCPUs (AMD EPYC).", "Our DFT code, r²SCAN DFPT Γ-point phonons with their ground state (24 atoms, 120 k-points): 2.3 min on 16 vCPUs (AMD EPYC).", "pydefect, finite-size charge corrections, 19 runs: 2 to 3 s each on 4 vCPUs, summing to 45 s.", "Its runs, timed or not, include those on the perfect crystal, and any on an element, but not those behind its hull of competing phases."]}}